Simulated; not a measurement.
{"formula": "Tl2MgO4", "space_group": "Imma", "property": "orbital make-up of the electronic states", "method": {"name": "r²SCAN, with Löwdin's projections of the states", "program": "our DFT code", "known_error": "In our tests on 61 crystals, our DFT code and VASP agreed within 0.05 eV on a centre and 1 point on a share nine times in ten, but another choice of orbitals often changes a share by 10 to 60% of itself, and typically moves a centre by 0.1 eV, or by 0.3 for an early metal's d and 0.7 for a metal's p."}, "notes": ["Our DFT code projects the states on free atoms' orbitals, made orthogonal by Löwdin's method, and our own script averages over energy, so counts and shares are approximate.", "A shell's centre is the mean energy of the middle 80% of its filled states, over all its element's atoms, and its marks are the means around their 10% and 90% points. Its count includes its share of the bonds, so a formally empty shell has one too.", "What a shell has below the lowest energy that is counted, as in the 2s bands of N, O and F, is left out, so its count can be short.", "Energies are from the valence-band top, and states are counted down to −12 eV, or −17 for Tl 6s. A shell may have gaps between its marks, so its centre is a mean and needn't be a level. Weight in a distant band can pull a mark far out, and the centre too.", "The shares of the highest filled and the lowest empty state are means over any states that are degenerate with them. Those within 0.3 eV can differ, since a flatter band nearby can outweigh that state.", "The rest of the states lies in shells that aren't named, such as most elements' outer s, or in no orbital, as between the atoms. Most metals' empty p shells aren't projected on, so their neighbours' counts and shares take in part of that weight.", "These states are calculated without spin–orbit coupling, which would split Tl 6p."], "caution": "The crystal's structure or ground state is in some doubt; see the notes after the results.", "values": {"filled_shells": {"Tl 6s": {"electrons_per_atom": 0.8, "centre_eV": -5.21, "lower_mark_eV": -6.1, "upper_mark_eV": -3.9}, "Tl 6p": {"electrons_per_atom": 0.8, "centre_eV": -2.83, "lower_mark_eV": -6.0, "upper_mark_eV": -1.3}, "O 2p": {"electrons_per_atom": 5.1, "centre_eV": -2.06, "lower_mark_eV": -5.3, "upper_mark_eV": -0.5}}, "shares_within_0.3_eV_of_the_valence_band_top_percent": {"O 2p": 91, "Tl 6p": 1, "the rest": 8}, "shares_within_0.3_eV_of_the_conduction_band_bottom_percent": {"O 2p": 37, "Tl 6s": 34, "Tl 6p": 2, "the rest": 28}, "shares_of_the_highest_filled_state_percent": {"O 2p": 90, "Tl 6p": 1, "the rest": 9}, "shares_of_the_lowest_empty_state_percent": {"O 2p": 38, "Tl 6s": 32, "the rest": 30}}, "structure": {"cell": {"a": 6.416, "b": 6.56, "c": 9.126}, "sites": [["Tl", "4a", 0, 0, 0], ["Tl", "4e", 0, 0.25, 0.6328], ["Mg", "4c", 0.25, 0.25, 0.25], ["O", "8h", 0, 0.033, 0.2454], ["O", "8i", 0.2396, 0.25, 0.0199]], "relaxed_in": "r²SCAN", "starting_structure": "a calculated one from the Alexandria database"}, "ground_state": {"method": "r²SCAN", "program": "our DFT code", "energy_above_hull_meV_per_atom": 33, "magnetic_order": "none"}, "notes_on_the_results": {"notes": ["The remaining notes are on the crystal's structure and ground state.", "Learned potentials relaxed some other structures of this formula and put them higher, and DFT didn't calculate them, so one may still be lower.", "In r²SCAN, a gap as narrow as this crystal's is often half the real one, or less."]}, "run_times": {"this_property": ["Our DFT code, r²SCAN single point with density of states (14 atoms, 6×6×6 k-mesh, 11×11×11 k-mesh for the density of states): 20 s on 16 vCPUs (Intel Xeon)."]}}